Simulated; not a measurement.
{"formula": "Ba2PdO2F2", "space_group": "I4/mmm", "property": "surface energy and work function", "of": {"face": "(1 0 3)", "terminations": ["F, with Ba at 0.48 Å beneath it as cut", "O, with F at 0.78 Å beneath it as cut"]}, "method": {"name": "r²SCAN on a slab", "program": "dft", "known_error": "In our r²SCAN tests on four faces of Fe and Ni, work functions were 0.25 to 1.0 eV too low, and Fe's mean surface energy matched measurement; other magnets' are untested."}, "notes": ["The slab was started in the crystal's magnetic order, and no other was tried at the face.", "The surface stress is rough: in our test on one face of a metal, it went from 0.8 to 1.9 N/m with the mesh and the thickness.", "The cut breaks 10.2 Ba–O (2.81 Å), 5.1 Ba–F (2.63 Å) and 2.6 Pd–O (2.08 Å) bonds per nm², for the two new faces together.", "The slab's two sides differ, so its energy and stress are their means, and any pair of numbers is in the order of the terminations.", "The slab is bare and stoichiometric. A learned potential (PET-OMat) chose its cut and starting positions, from which r²SCAN relaxed it, with its middle held. A reconstruction may have been missed, and no other thickness was tried.", "The remaining notes are on the crystal's structure and ground state.", "Without a U, r²SCAN can turn an insulating oxide or halide with moments into a metal.", "r²SCAN can give a metal moments that are too large, or that the real one lacks, and can choose the wrong order."], "values": {"mean_surface_energy_J_per_m2": 0.72, "work_function_eV": [3.66, 4.8], "mean_tensile_surface_stress_averaged_over_directions_N_per_m": 0.8, "outer_atoms_move_out_from_slab_middle_A": [{"F": 0.09}, {"O": -0.47}]}, "structure": {"cell": {"a": 4.158, "c": 14.028}, "sites": [["Ba", "4e", 0, 0, 0.3653], ["Pd", "2a", 0, 0, 0], ["O", "4c", 0, 0.5, 0], ["F", "4d", 0, 0.5, 0.25]], "relaxed_in": "r²SCAN", "starting_structure": "a measured one from the Crystallography Open Database", "slab": {"atoms": 28, "thickness_A": 12.4, "surface_cell": {"a": 4.16, "b": 9.61, "gamma": 102.5}}}, "ground_state": {"method": "r²SCAN", "program": "dft", "energy_above_hull_meV_per_atom": 66, "magnetic_order": "ferromagnetic", "kind_of_order_is_decided_in_this_method": false}, "notes_on_the_results": {"notes": ["Another cut of this face gives 0.67 J/m²."]}, "run_times": {"this_property": ["The learned potential PET-OMat, first guess at the structure, which DFT may not use (7 atoms): 7 s on 4 vCPUs (Intel Xeon).", "The learned potential PET-OMat, screening and relaxations of candidate slabs, 3 runs (at most 96 atoms): from 44 s (1 face) to 4.5 min (13 faces) on 16 vCPUs, summing to 6.2 min.", "r²SCAN relaxation in a fixed cell, 7 runs (spin-polarised, cell with vacuum): from 45 s (14 atoms, 81 k-points, 6 steps) to 5.0 min (56 atoms, 20 k-points, 9 steps) on 16 vCPUs (AMD EPYC), summing to 18 min.", "r²SCAN single point, 16 runs: from 28 s (14 atoms, 884 k-points) to 4.2 min (42 atoms, 52 k-points, spin-polarised, cell with vacuum) on 16 vCPUs (AMD EPYC), summing to 26 min.", "r²SCAN single point (7 atoms, 1,690 k-points): 60 s on 4 vCPUs (AMD EPYC).", "Together these used 13 vCPU-hours.", "These runs were for 5 cuts of its faces together."]}}